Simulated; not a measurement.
{"formula": "Rb2CuRhBr6", "space_group": "P-3m1", "property": "refractive index and optical absorption", "method": {"name": "r²SCAN+rVV10 by independent particles, moved to HSE06's gap, without excitons, local fields, phonons or spin–orbit coupling", "program": "dft"}, "notes": ["The onsets share the error of HSE06's gap. In our tests on 13 compounds of Ru, Rh or Os without moments, to which it gave under 2.3 eV, HSE06's gap was always wider than the measured one, by 0.35 eV on average.", "The remaining notes are on the crystal's structure and ground state.", "r²SCAN binds monovalent Cu in halides too weakly against divalent Cu and the metal, by 0.3 to 0.5 eV for each Cu atom in our tests against measurement. So it makes the real CuCl, CuBr and CuI unstable, and halides with less Cu too stable.", "r²SCAN+rVV10 puts Cu's and Ag's filled d levels too high, so such a compound's gap is typically 1 to 2 eV too narrow, and can close."], "caution": "Some of these results are doubtful; see the notes after them.", "values": {"refractive_index_at_long_wavelengths": 2.14, "electronic_permittivity": 4.57, "refractive_index_at_589_nm": 2.31, "refractive_index_at_589_nm_by_polarisation": {"across c": 2.07, "along c": 2.78}, "birefringence_at_long_wavelengths": 0.151, "birefringence_at_589_nm": 0.71, "abbe_number": null, "onset_of_direct_absorption_at_1_per_μm_eV": 1.6, "onset_above_band_gap_eV": 0.01, "onset_of_direct_absorption_at_10_per_μm_eV": 1.96, "direct_absorption_at_589_nm_per_μm": 5.8, "efficiency_of_an_ideal_solar_cell_0.5_μm_thick_by_direct_absorption_percent": 29.5}, "structure": {"cell": {"a": 7.255, "c": 6.175}, "sites": [["Rb", "2d", "1/3", "2/3", 0.2602], ["Cu", "1a", 0, 0, 0], ["Rh", "1b", 0, 0, 0.5], ["Br", "6i", 0.1634, 0.8366, 0.7349]], "relaxed_in": "r²SCAN+rVV10", "starting_structure": "a calculated one, made by putting other elements into a structure from the Materials Project or the Crystallography Open Database and relaxing it with the learned potential PET-OMat"}, "ground_state": {"method": "r²SCAN+rVV10", "program": "dft", "energy_above_hull_meV_per_atom": 19, "magnetic_order": "none"}, "notes_on_the_results": {"notes": ["The shift to HSE06's gap, of 1.12 eV, is probably set by d or f levels. It would then be false for the other transitions, and this spectrum far from the real one.", "Every transition is moved up by 1.12 eV, which makes the least direct gap 1.60 eV, as in HSE06. That is also its band gap, to within 0.02 eV.", "The transition across r²SCAN+rVV10's least direct gap, at L, is weak: its Kane energy 2|p|²/m is 0.03 eV, as a mean over polarisations (0.05 across c and 0.00 along c). No transition at that point up to 3.0 eV higher has a mean Kane energy of 1 eV.", "Some polarisation reaches 1 per μm at 1.60 eV, and at 1.81 eV all of them do, a spread of 0.21 eV. By axis, it is first reached at 1.60 eV across c and 1.81 eV along c.", "Up to 9 eV, the mean ε₂, smoothed by 0.1 eV, has 5 peaks, of which the lowest in energy and the most prominent are 2.8 at 2.2 eV, 3.8 at 4.3 eV, 2.7 at 4.9 eV and 4.1 at 6.2 eV.", "Light of 589 nm lies above the direct gap, so the index there is the real part of a complex one, which we haven't tested and which can change fast with the wavelength. The mean index doesn't rise from 656 nm to 486, where it is 2.49 and 1.84, so it has no Abbe number.", "The mean indices, the absorption, its onsets and the efficiency are from n and k averaged over the three principal polarisations, whose permittivities are the eigenvalues of the complex tensor. The electronic permittivity is the mean of those eigenvalues in the static limit, and so needn't be the mean index squared. At 589 nm the three polarisations have indices of 2.07, 2.07 and 2.78, and coefficients 4πk/λ of 2.2, 2.2 and 13 per μm. Where the polarisations differ much, a real film or powder can be far from their mean, depending on its grains' size and orientation.", "Sunlight (AM1.5G) offers 25.9 mA/cm² above the band gap of 1.59 eV, of which a film 500 nm thick on a mirror, with no reflection at its front, absorbs 24.8. With only the radiative loss of a perfect absorber with that gap, a film's efficiency would be 29.5%. That is as uncertain as the absorption near the edge.", "The shift exceeds the gap that it corrects, so the strength of the absorption near the edge is uncertain."], "on_the_method": {"known_error": "In our test on pyrite, in which so large a shift was set by d levels, this method put the edge of absorption over 1 eV too high."}}, "run_times": {"this_property": ["HSE06 single point with band energies (10 atoms, 80 k-points, bands at 5 k-points): 31 s on 16 vCPUs (Intel Xeon).", "r²SCAN+rVV10 single point with independent-particle optics (10 atoms, 150 k-points, 104 bands, k·p interpolation between the k-points): 56 s on 4 vCPUs (Intel Xeon).", "r²SCAN+rVV10 single point with independent-particle optics (10 atoms, 150 k-points, 1 k-point for the optics, 19 empty bands): 35 s on 4 vCPUs (Intel Xeon).", "Together these used 14 vCPU-minutes."]}}